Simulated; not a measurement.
{"formula": "Cd2SiO4", "space_group": "Fddd", "property": "surface energy and band edges", "of": {"face": "(0 1 0)", "termination": "2 O, with Cd at 0.38 Å beneath it as cut"}, "method": {"name": "r²SCAN on a slab, with HSE06 for the band edges that are marked so", "program": "dft", "known_error": "In our tests on ten faces, ionisation energies were on average 0.4 eV off in HSE06 and 0.8 in r²SCAN, and up to 1.1 and 1.7 too low (MgO), and seven faces' affinities 0.3 and 0.4 eV off on average, and up to 0.9 and 1.2; the surface energy is untested."}, "notes": ["The band edges are the crystal's own, and leave out the face's states in the gap.", "The cut breaks 22.4 Cd–O (2.38 to 2.44 Å) bonds per nm², for the two new faces together.", "The slab is bare and stoichiometric. A learned potential (PET-OMat) chose its cut and starting positions, from which r²SCAN relaxed it, with its middle held. A reconstruction may have been missed.", "The remaining notes are on the crystal's structure and ground state.", "The gap of an oxide of Zn, Cd, In or tetravalent Sn in r²SCAN is often half the real one."], "structure": {"origin_choice": 2, "cell": {"a": 6.013, "b": 9.815, "c": 11.871}, "sites": [["Cd", "16f", 0.125, 0.4407, 0.125], ["Si", "8a", 0.125, 0.125, 0.125], ["O", "32h", 0.0306, 0.2709, 0.4488]], "relaxed_in": "r²SCAN", "starting_structure": "a calculated one from the Materials Project", "slab": {"atoms": 70, "thickness_A": 24.5, "surface_cell": {"a": 6.01, "b": 6.65, "gamma": 116.9}}}, "values": {"surface_energy_J_per_m2": 0.92, "ionisation_energy_eV": 7.62, "electron_affinity_eV": 5.44, "ionisation_energy_hse06_eV": 8.37, "electron_affinity_hse06_eV": 5.16, "gap_at_face_eV": 1.69, "filled_surface_states_above_valence_top_eV": 0.49, "tensile_surface_stress_averaged_over_directions_N_per_m": 0.6, "outer_atoms_move_out_from_slab_middle_A": {"O": -0.03}}, "ground_state": {"method": "r²SCAN", "program": "dft", "energy_above_hull_meV_per_atom": 0, "magnetic_order": "none"}, "run_times": {"this_property": ["The learned potential PET-OMat, first guess at the structure, which DFT may not use (14 atoms): 11 s on 4 vCPUs (AMD EPYC).", "The learned potential PET-OMat, screening and relaxations of candidate slabs, 3 runs (at most 128 atoms): from 70 s (1 face) to 9.6 min (13 faces) on 16 vCPUs (AMD EPYC), summing to 13 min.", "r²SCAN relaxation in a fixed cell, 6 runs (9 k-points, cell with vacuum): from 10 s (28 atoms, 5 steps) to 62 s (70 atoms, 5 steps) on 16 vCPUs, summing to 2.5 min.", "r²SCAN single point, 5 runs (16 k-points, cell with vacuum): from 12 s (42 atoms) to 39 s (70 atoms) on 16 vCPUs, summing to 1.9 min.", "r²SCAN single point, 7 runs: from 12 s (14 atoms, 80 k-points) to 37 s (42 atoms, 6 k-points, cell with vacuum) on 4 vCPUs, summing to 2.9 min.", "r²SCAN single point with band energies, 3 runs (16 k-points, cell with vacuum): from 30 s (42 atoms, bands at 38 k-points) to 62 s (70 atoms, bands at 29 k-points) on 16 vCPUs (AMD EPYC), summing to 2.4 min.", "r²SCAN single point with band energies, 2 runs (14 atoms, bands at 1 k-point): 13 s (45 k-points) and 17 s (63 k-points) on 4 vCPUs (Intel Xeon).", "HSE06 single point (14 atoms, 63 k-points): 13 s on 16 vCPUs (Intel Xeon).", "HSE06 single point, 3 runs (cell with vacuum): from 23 s (42 atoms, 4 k-points) to 41 s (42 atoms, 6 k-points) on 16 vCPUs, summing to 1.7 min.", "Together these used 6.1 vCPU-hours.", "These runs were for 3 cuts of its faces together."]}}